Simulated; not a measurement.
{"step": "CH2CH(CH2)O* + O* → CH2CH(CH)O* + OH*", "face": "Ir(211)", "about": "Part of a network of reactions for the thermal atomic layer deposition of Ir on itself. The slab was cut from the crystal at rev-vdW-DF2's lattice (a = 3.859 Å), and is 8.5 Å thick, with its lowest 50% of atoms held. It has (111) terraces three atoms wide, between (100) steps. In rev-vdW-DF2's tests of this slab with Cl, CO and an adatom, a finer k-mesh than the energies' moved an energy of adsorption by up to 0.008 eV (0.4%), a wider cell (where the site was the same) by 0.009 eV (0.5%), and more held layers by 0.02 eV (1.2%), where the percentages are of those energies' mean size.", "method": "Plane-wave PAW DFT in our DFT code. rev-vdW-DF2 made the structures and vibrations, from starts that learned potentials proposed, and r²SCAN+rVV10, optB88-vdW and RPBE are single points on those structures. optB88-vdW is close kin to rev-vdW-DF2, so their agreement shows little, and RPBE has no dispersion, so it binds large fragments too weakly. A star marks what is adsorbed. Each fragment is alone in its cell on a clean face, where a film that grows is crowded and rough. Energies are electronic, with no zero-point energy unless they say so. The slab is Ir72, with its lowest 36 atoms held, in a cell of 1.09 nm² by 25 Å, with a dipole correction. Its k-mesh is 2×2 shifted for structures and 3×3 shifted for energies, which are extrapolated from a Gaussian smearing of 0.2 eV. Each energy had a search for lower electronic states. rev-vdW-DF2's also tested for a magnet, and the other methods have spin only where it found one. Wavenumbers are with the slab held still, so by the reduced mass the stretch of a bond to one of its atoms is too low, by up to about half where that atom is much the lighter. Reactants and products are each at their lowest found, and apart, from runs that aren't among those timed here. Atoms count as bonded within 1.22 times the sum of their covalent radii plus 0.1 Å, and hollows of different stacking aren't told apart.", "search": "The learned potential PET-MAD began 18 scans and 40 guesses with the bonds half made, and refined the lowest, which it also tried at 24 other places. Another learned potential climbed from 32 copies of the lowest tops. DFT tried 2 of the lowest paths, and a lower one may exist. Moves between sites and conformers are taken to be faster than the step. One calculator jumped between all these structures, which is the likely cause of any warning on its trajectory's energy.", "known_errors": ["Against 15 barriers of small molecules on Ru, Rh, Ir and NiAl, derived from measurements (three are those of functionals that match molecular beams, one of them RPBE), the mean absolute error was 0.41 eV (46% of the mean size) in rev-vdW-DF2, 0.50 (55%) in r²SCAN+rVV10, 0.35 (39%) in optB88-vdW and 0.16 (18%) in RPBE. On average rev-vdW-DF2 put the 7 from the gas 0.56 eV (77%) too low, the 5 splittings on the surface 0.29 eV (31%) too low and the 3 recombinations 0.28 eV (22%) too high. In rev-vdW-DF2, 29 differences between them of over 0.2 eV (0.87 on average) were 58% off, and 86% had the right sign. So rev-vdW-DF2 missed our pass mark (0.2 eV and 25%, with differences under 50% off and 85% right in sign). RPBE met it. Trends between faces are barely tested. No measured case had a halogen, a precursor or a large ligand, or was on Mo or a silicide.", "A random 162 steps were searched again on PET-MAD alone, about three times as hard and from another seed. In rev-vdW-DF2 its top was over 0.1 eV lower (about 14% of a typical barrier) in 24, and that much higher in 11. Only 10 of the lower ones were converged saddles that lead to the products, and those were at most 0.5 eV lower.", "As a test of the program alone, VASP made r²SCAN+rVV10 single points on the same structures for 1099 steps of smaller fragments without spin. Its barriers differed from our DFT code's by a mean 0.004 eV (0.6% of their mean size), and by at most 0.03."], "outcome": "The top is a saddle that was converged on DFT's forces, with a negative curvature along its mode. DFT relaxations from its two sides gave the structures before and after it. Those could stop at 0.05 eV/Å, so either may be a shelf and no true minimum.", "top_above_the_reactants_eV": {"rev-vdW-DF2": 1.63, "r²SCAN+rVV10": 1.73, "optB88-vdW": 1.69, "RPBE": 1.95, "range": "0.32 eV, 18% of their mean size (0.10 eV without RPBE)"}, "reaction_energy_eV": {"rev-vdW-DF2": -0.13, "r²SCAN+rVV10": -0.37, "optB88-vdW": 0.01, "RPBE": 0.36, "range": "0.73 eV, 336% of their mean size (0.38 eV without RPBE)", "signs": "differ, but only by RPBE's"}, "rates": {"about": "By transition-state theory, at kT/h over the highest in free energy of the top and the two sides, with no tunnelling, diffusion or count of equivalent paths. Where two fragments meet, a constant is per site, and is to be multiplied by both coverages. The adsorbate's atoms vibrate harmonically on a rigid slab, with imaginary modes and those under 50 cm⁻¹ raised to that, which understates the entropy of what is loosely bound.", "°C": [200, 300, 400], "forward": {"rev-vdW-DF2_zero_point_change_to_the_top_eV": -0.17, "rev-vdW-DF2_prefactor_over_the_top_at_300_°C_per_s": "4.2e+12", "log10_rate_constant_per_s": {"rev-vdW-DF2": [-3.0, -0.2, 1.7], "r²SCAN+rVV10": [-4.1, -1.1, 1.0], "optB88-vdW": [-3.6, -0.7, 1.3], "RPBE": [-6.4, -3.0, -0.6], "range": [3.4, 2.8, 2.3], "range_without_RPBE": [1.1, 0.9, 0.7]}}, "backward": {"rev-vdW-DF2_zero_point_change_to_the_top_eV": -0.18, "rev-vdW-DF2_prefactor_over_the_top_at_300_°C_per_s": "7.7e+12", "log10_rate_constant_per_s": {"rev-vdW-DF2": [-4.0, -1.0, 1.1], "r²SCAN+rVV10": [-7.6, -4.0, -1.4], "optB88-vdW": [-3.1, -0.3, 1.7], "RPBE": [-2.1, 0.6, 2.5], "range": [5.5, 4.6, 3.9], "range_without_RPBE": [4.5, 3.7, 3.1]}}}, "in_rev-vdW-DF2": {"apart": {"CH2CH(CH2)O*": "C to 1 Ir (×2); O to 1 Ir", "O*": "O to 2 Ir", "CH2CH(CH)O*": "C to 2 Ir; C to 1 Ir; O to 2 Ir", "OH*": "O to 2 Ir"}, "along_the_path": {"before": {"eV_against_the_top_on_the_structures_mesh": -1.44, "parting_C6–H7_Å": 1.1, "forming_H7–O10_Å": 2.65, "bonded": "C to 1 Ir (×2); O to 1 Ir; O to 2 Ir"}, "top": {"eV_against_the_top_on_the_structures_mesh": 0.0, "parting_C6–H7_Å": 1.53, "forming_H7–O10_Å": 1.21, "bonded": "C to 1 Ir (×2); O to 1 Ir; O to 2 Ir"}, "after": {"eV_against_the_top_on_the_structures_mesh": -0.7, "parting_C6–H7_Å": 2.98, "forming_H7–O10_Å": 0.98, "bonded": "C to 1 Ir (×2); O to 1 Ir; O to 2 Ir"}}, "at_the_top": {"bonds_to_the_slab_Å": {"C1–Ir(s)": [2.13], "C6–Ir(s)": [2.01], "O9–Ir(s)": [1.94], "O10–Ir(s)": [2.04, 2.06]}, "own_bonds_Å": {"C1–C4": 1.52, "C4–C6": 1.52, "C4–O9": 1.47, "H7–O10": 1.21}, "bader_charge_e": -1.16, "bader_charges_e": {"C1": -0.12, "C4": 0.44, "C6": -0.29, "O9": -0.84, "O10": -0.87}, "work_function_eV": {"clean": 5.53, "with_it": 5.35}, "d_band_centre_of_the_bonded_atoms_when_clean_eV": -2.05, "largest_move_of_a_slab_atom_Å": 0.15, "wavenumbers_cm-1": "1626i 147 176 199 293 305 388 426 451 494 508 578 678 733 749 822 855 989 1034 1072 1091 1144 1221 1237 1245 1383 2875 2932 2941 2988", "structure_Å": "C1 0.00 0.00 1.40; H2 -0.37 0.87 1.96; H3 -0.75 -0.80 1.47; C4 1.33 -0.47 1.96; H5 1.25 -0.66 3.05; C6 1.88 -1.69 1.25; H7 0.89 -2.85 1.18; H8 2.62 -2.27 1.83; O9 2.32 0.62 1.86; O10 0.19 -3.83 1.21; Ir(s) 0.25 0.54 -0.64; Ir(s) 2.39 -1.25 -0.64; Ir(s) 2.69 1.32 0.09; Ir(s) 0.68 -5.49 0.08; Ir(s) -1.50 -3.76 0.07"}}, "run_times": ["a search for a fragment's poses with the learned potential PET-MAD (81 atoms): 616 s on 16 vCPUs (Intel Xeon).", "a search for a step's saddles with the learned potential PET-MAD (82 atoms): 898 s on 16 vCPUs (AMD EPYC).", "rev-vdW-DF2 search for a saddle and its ends in our DFT code, with the learned potential PET-MAD choosing the steps (82 atoms): 633 s on 16 vCPUs (AMD EPYC).", "rev-vdW-DF2 relaxation of a slab in our DFT code (72 atoms): 37 s on 16 vCPUs (AMD EPYC).", "rev-vdW-DF2 single point on a slab in our DFT code, with a search for lower electronic states, 3 runs (72 to 82 atoms): 23 to 420 s each on 16 vCPUs (AMD EPYC).", "r²SCAN+rVV10 single point on a slab in our DFT code, with a search for lower electronic states, 2 runs (72 to 82 atoms): 120 to 463 s each on 16 vCPUs (AMD EPYC, Intel Xeon).", "optB88-vdW single point on a slab in our DFT code, with a search for lower electronic states, 2 runs (72 to 82 atoms): 48 to 50 s each on 16 vCPUs (AMD EPYC).", "RPBE single point on a slab in our DFT code, with a search for lower electronic states, 2 runs (72 to 82 atoms): 37 to 60 s each on 16 vCPUs (AMD EPYC).", "searches for saddles and their ends with a learned potential, and not DFT (82 atoms): 11 s on one shared H100.", "rev-vdW-DF2 force constants of an adsorbate by finite differences in our DFT code, 2 runs (82 atoms): 538 to 972 s each on 16 vCPUs (AMD EPYC, Intel Xeon)."]}